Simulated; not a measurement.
{"formula": "FePt3", "space_group": "P6_3/mmc", "property": "magnetocrystalline anisotropy and orbital moments", "method": {"name": "r²SCAN with spin–orbit coupling, in the projected form, by second variation, summed by tetrahedra", "program": "dft", "known_error": "On 20 ferromagnetic metals in our tests, given their measured structures and orders, it had the measured easy direction for 16 and the anisotropy constant within a factor of two for 10, but another order can reverse its sign. r²SCAN has no unique form for spins that can tilt. On 60 random magnets with small cells, in the DFT code but with smearing, older PAW data and coarser k-meshes, the spin–orbit part in its multicollinear form, which we trust less, differed from the projected form's by a median of 21%, and had the other sign for 6. In the projected form, second variation came within 10% of self-consistent runs for 56 of the 58 of those that had both."}, "notes": ["The anisotropy field is 2K/M, the magnetic hardness is √(K/μ₀M²), and the bound on the energy product is for a coercivity as large as that field.", "With so heavy an element, second variation can be a third off a self-consistent result.", "The anisotropy is for 0 K, and includes the dipolar energy. We haven't tested the orbital moments against measurements.", "The remaining notes are on the crystal's structure and ground state.", "r²SCAN puts the magnetic metals Cr, Fe and Co too low in energy beside many of their compounds, so one that has been made can seem unstable, most of all where that element is among its competing phases.", "r²SCAN can give a metal moments that are too large, or that the real one lacks, and can choose the wrong order."], "values": {"anisotropy_constant_MJ_per_m3": 1.67, "anisotropy_energy_meV_per_magnetic_atom": 0.61, "easy_axis": "c", "direction_is_clear_of_the_k_point_error": true, "anisotropy_field_T": 4.3, "magnetic_hardness_parameter": 1.48, "bound_on_the_energy_product_kJ_per_m3": 190, "spin_magnetisation_T": 0.98, "orbital_moments_μB": {"spins along c": {"Fe": 0.083, "Pt": 0.105}, "spins along a": {"Fe": 0.093, "Pt": 0.099}}}, "measured": ["Measured on FePt3 (chemically disordered, Fm-3m): magnetic anisotropy constant 0.006 MJ/m³ (film, uniaxial Ku, disordered by ion irradiation).", "Measured on Pt3Fe (disordered, Fm-3m): saturation moment per atom 1 μB (disordered by plastic deformation, 24.9 at.% Fe).", "Measured on FePt3 (disordered fcc, Fm-3m): saturation moment per atom 1 μB (disordered by cold working, low temperature)."], "structure": {"cell": {"a": 5.527, "c": 4.454}, "sites": [["Fe", "2c", "1/3", "2/3", 0.25], ["Pt", "6h", 0.832, 0.664, 0.25]], "relaxed_in": "r²SCAN", "starting_structure": "a calculated one from the Alexandria database"}, "ground_state": {"method": "r²SCAN", "program": "dft", "energy_above_hull_meV_per_atom": 48, "magnetic_order": "ferromagnetic"}, "notes_on_the_results": {"notes": ["Spin–orbit coupling is added to the collinear state by second variation. In r²SCAN the spin moments within atomic spheres are Fe 3.56, Pt 0.52 μB. The magnetic atoms are taken to be those of Fe.", "The easy axis is c. Spins at right angles to it, along a, cost 0.61 meV per magnetic atom more, so K = 1.67 MJ/m³, to within about 0.29 from the k-points and how they are summed.", "In meV per magnetic atom, the energy along a less that along c is made of +0.82 from spin–orbit coupling in second variation with smearing, −0.21 from removing the smearing and +0.01 from the dipolar fields between the atoms (without a sample's shape). Half the change in each element's spin–orbit energy is Fe −0.16, Pt +0.68. That splits what two elements cause together equally between them, and would add up to the first part if second order were exact. Here the shares add up to +0.53, which is far from it, so they are at best a rough guide to which element causes the anisotropy.", "Orbital moments are means over a site's atoms, projected on orthogonalised (Löwdin) atomic orbitals, in second variation, and positive where parallel to the atom's spin.", "The dipolar part is summed over the spin density of the run without spin–orbit coupling. It leaves out each atom's field on itself, taking an atom to be all the points that lie nearest to it. With touching spheres as the atoms, it would be +0.00 meV per magnetic atom, in place of +0.01.", "In its projected form, r²SCAN sees the spin density only along the direction that is being tested, so a tilt of the spins away from that direction has no exchange field.", "The finest k-mesh has 11,907 points. The directions' energies are summed on it by tetrahedra, which have no smearing but converge more slowly with the k-mesh. The density, the spin and orbital moments and the elements' shares have a Gaussian smearing of 0.1 eV. The PAW data and the cutoff, of 627 eV, are the defaults of the DFT code.", "The remaining notes are on the crystal's structure and ground state.", "The crystal lies 48 meV per atom above another structure of this formula, a measured one (COD 9013737) in space group Pm-3m."]}, "run_times": {"this_property": ["r²SCAN single point (8 atoms, 441 k-points, spin-polarised): 15 s on 4 vCPUs (Intel Xeon).", "NumPy and SciPy, dipolar sum over the spin density: 3 s on 4 vCPUs (Intel Xeon).", "r²SCAN single point with force-theorem magnetic anisotropy, continued from the converged state, 2 runs (8 atoms, 441 k-points, spin-polarised): 2.1 min (3,528-point k-mesh for the non-self-consistent bands) and 4.3 min (11,907-point k-mesh for the non-self-consistent bands) on 4 vCPUs (Intel Xeon).", "Together these used 27 vCPU-minutes."]}}